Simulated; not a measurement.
{"formula": "HgFeO3", "space_group": "P2_1/m", "property": "band gap", "method": {"name": "HSE06, without phonons or spin–orbit coupling", "program": "dft", "known_error": "In our tests on 44 magnetic insulators of 3d metals, HSE06 missed the measured gap, mostly an edge of absorption, by 0.7 eV on average, and was usually too wide."}, "notes": ["HSE06's band edges were sought on its k-mesh, at points where the ground state's bands lie at or near their edges, and where its own levels pointed to a narrower gap. So a place that symmetry doesn't fix is usually taken from those bands, and is only rough.", "HSE06 can hold up moments and open a false gap in a compound that is really a metal, as many with one d electron or a mixed valence are.", "HSE06 with spin–orbit coupling isn't set up here for magnets.", "Spin–orbit coupling, which is left out, may change this gap.", "Coordinates of k are in the reciprocal axes of the conventional cell.", "The remaining notes are on the crystal's structure and ground state.", "r²SCAN+U+rVV10 can choose the wrong magnetic order, or give one to a crystal that really has none."], "structure": {"cell": {"a": 5.465, "b": 3.455, "c": 7.552, "beta": 106.28}, "sites": [["Hg", "2e", 0.2004, 0.25, 0.3534], ["Fe", "2e", 0.373, 0.25, 0.8405], ["O", "2e", 0.0579, 0.25, 0.6724], ["O", "2e", 0.5544, 0.25, 0.6672], ["O", "2e", 0.6682, 0.25, 0.0595]], "relaxed_in": "r²SCAN+U+rVV10 (U = 2.5 eV on Fe)", "starting_structure": "a calculated one from the Alexandria database"}, "values": {"band_gap_eV": 0.1, "gap_type": "indirect", "valence_top_at": "zone-boundary point k = (0, 0, 0.5)", "conduction_bottom_at": "near k = (0.49, 0.18, −0.51)", "least_direct_gap_eV": 0.17, "least_direct_gap_at": "near k = (0.5, 0.18, −0.5)", "band_gap_with_spin_orbit_eV": null, "sizes_of_the_largest_moments_within_atomic_spheres_μB": {"Fe": 3.51, "O": 0.13}}, "ground_state": {"method": "r²SCAN+U+rVV10", "program": "dft", "energy_above_hull_meV_per_atom": 186, "band_gap_eV": 0.12, "band_gap_with_spin_orbit_eV": 0.0, "magnetic_order": "antiferromagnetic"}, "run_times": {"this_property": ["HSE06 single point with band energies, 4 runs (10 atoms, 50 k-points, spin-polarised): from 25 s (bands at 9 k-points) to 46 s (bands at 17 k-points) on 16 vCPUs, summing to 2.5 min.", "PBEsol+U single point, 2 runs (10 atoms, 18 k-points, spin-polarised): 8 to 9 s each on 4 vCPUs (Intel Xeon).", "PBEsol+U search for the lowest filling of the orbitals (10 atoms, 18 k-points, spin-polarised, light settings): 10 s on 4 vCPUs (Intel Xeon).", "Together these used 42 vCPU-minutes."]}}